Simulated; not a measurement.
{"formula": "LaAu2GaSi", "space_group": "P4/nmm", "property": "relaxed structure and formation energy", "method": {"name": "r²SCAN", "program": "our DFT code", "known_error": "On alloys and other crystals with few anions or none in our tests, it missed measured formation enthalpies by 0.05 eV per atom and volumes by 1.5% on average. Its competing phases and elements may have used any of our builds. Put on one zero, their energies agreed within 0.13 meV per atom in nine of ten, but about one magnetic run in fifty ended in another state."}, "notes": ["A learned potential took the relaxation's first steps, and DFT finished it. No distortion of lower symmetry was looked for, except any that an order of spins or orbitals brings, so the crystal may be unstable against one.", "The values with spin–orbit coupling rest on a further run, with no atom moved. All the others leave it out. In our tests on six compounds, our DFT code and VASP differed by 0.01 eV per atom on average in the coupling's effect on the formation energy.", "The hull is built from a list of measured and predicted phases of these elements, in the same method. Most of those were relaxed by a learned potential and then loosely by DFT, which in a few left the potential's cell as it was.", "In our tests the cohesive energies of 22 transition metals missed by 0.4 eV per atom on average, and a compound carries its elements' errors in proportion.", "The states at the Fermi level are averaged over about 0.1 eV.", "A label such as Au1 counts that element's sites, in the structure's order.", "The formation energy is relative to double hcp La, fcc Au, α-Ga and diamond Si.", "Our list of phases has no other structure of this formula, so none was compared."], "structure": {"origin_choice": 2, "cell": {"a": 4.384, "c": 10.486}, "sites": [["La", "2c", 0.25, 0.25, 0.2444], ["Au", "2a", 0.75, 0.25, 0], ["Au", "2c", 0.25, 0.25, 0.6358], ["Ga", "2b", 0.75, 0.25, 0.5], ["Si", "2c", 0.25, 0.25, 0.8686]], "relaxed_in": "r²SCAN", "before_relaxation": {"source": "a guess, made by putting other elements into a known structure and scaling its cell", "space_group": "P4/nmm", "origin_choice": 2, "cell": {"a": 4.353, "c": 10.638}, "sites": [["La", "2c", 0.25, 0.25, 0.2442], ["Au", "2a", 0.75, 0.25, 0], ["Au", "2c", 0.25, 0.25, 0.6295], ["Ga", "2b", 0.75, 0.25, 0.5], ["Si", "2c", 0.25, 0.25, 0.8627]]}}, "values": {"formation_energy_eV_per_atom": -0.753, "energy_above_hull_meV_per_atom": 0, "cohesive_energy_eV_per_atom": 4.41, "band_gap_eV": 0.0, "states_at_fermi_level_per_eV_per_atom": 0.35, "unenhanced_sommerfeld_coefficient_mJ_per_K2_per_mol_of_atoms": 0.83, "density_g_per_cm3": 10.39, "volume_Å3_per_atom": 20.15, "magnetic_order": "none", "formation_energy_with_spin_orbit_eV_per_atom": -0.784, "band_gap_with_spin_orbit_eV": 0.0, "states_at_fermi_level_with_spin_orbit_per_eV_per_atom": 0.35, "dimensions_of_bonding": 3, "is_polar": false, "nearest_neighbours_Å": {"Au–Si": 2.44, "Au–Ga": 2.61, "La–Si": 3.32}, "neighbours": {"La": "4 Si at 3.32 Å, 8 Au (4 at 3.34 and 4 at 3.37 Å) and 4 Ga at 3.46 Å [1 more Si at 3.94 Å]", "Au1": "4 Si at 2.59 Å, 4 Au at 3.10 Å and 4 La at 3.37 Å", "Au2": "1 Si at 2.44 Å, 4 Ga at 2.61 Å and 4 La at 3.34 Å", "Ga": "4 Au at 2.61 Å, 4 Ga at 3.10 Å and 4 La at 3.46 Å [distorted cuboctahedron]", "Si": "5 Au (1 at 2.44 and 4 at 2.59 Å) and 4 La at 3.32 Å [1 more La at 3.94 Å]"}, "lowest_mixture_of_other_formulas": [{"formula": "La2Au4GaSi3", "space_group": "P-4m2", "share_of_atoms": 0.667, "formation_energy_eV_per_atom": -0.71, "structure_is_from": "Alexandria"}, {"formula": "LaAu2Ga2", "space_group": "P4/nmm", "share_of_atoms": 0.333, "formation_energy_eV_per_atom": -0.76, "structure_is_from": "Alexandria"}], "energy_above_that_mixture_meV_per_atom": -27}, "notes_on_the_results": {"notes": ["No lower state came from starting with parallel or opposed spins."]}, "run_times": {"relaxation_and_ground_state": ["The learned potential PET-MAD, first guess at the structure, which DFT may not use (10 atoms): 10 s on 4 vCPUs (AMD EPYC).", "Our DFT code, r²SCAN single point, 8 runs (10 atoms): from 10 s (192 k-points, light settings) to 20 s (192 k-points, spin-polarised, light settings) on 4 vCPUs (AMD EPYC), summing to 2.0 min.", "Our DFT code, r²SCAN single point, 4 runs (20 atoms, spin-polarised, light settings): from 12 s (98 k-points) to 20 s (96 k-points) on 16 vCPUs (AMD EPYC), summing to 62 s.", "Our DFT code, r²SCAN relaxation (10 atoms, 196 k-points, 5 steps): 8 s on 16 vCPUs (AMD EPYC).", "Our DFT code, r²SCAN single point with band energies (10 atoms, 256 k-points, bands at 115 k-points): 9 s on 16 vCPUs (AMD EPYC).", "Our DFT code, r²SCAN single point with density of states (10 atoms, 147 k-points, 1,176-point k-mesh for the density of states): 10 s on 16 vCPUs (AMD EPYC).", "Our DFT code, r²SCAN+SOC single point with density of states (10 atoms, 147 k-points, 1,176-point k-mesh for the density of states): 23 s on 16 vCPUs (AMD EPYC).", "Together these used 38 vCPU-minutes."]}}